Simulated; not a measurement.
{"formula": "YMnAu4", "space_group": "P4/mmm", "property": "electric field gradients and quadrupole couplings", "method": {"name": "r²SCAN", "program": "dft", "known_error": "These runs use the DFT code's usual PAW data, as the ground state did."}, "notes": ["The gradients are for atoms at rest. Vzz is the tensor's principal value of largest size. A coupling is the size of eQVzz/h, for the isotope's tabulated quadrupole moment Q (Stone, IAEA, INDC(NDS)-0833, 2021). A site's number counts its element's sites in the structure's order.", "Spin–orbit coupling is left out, which can move the gradients at and beside Au. In our tests it moved some heavy elements' by next to nothing, and Bi's in Bi₂Se₃ by over half.", "The remaining notes are on the crystal's structure and ground state.", "r²SCAN can give a metal moments that are too large, or that the real one lacks, and can choose the wrong order."], "caution": "Some of these results are doubtful; see the notes after them.", "structure": {"cell": {"a": 3.581, "c": 8.868}, "sites": [["Y", "1a", 0, 0, 0], ["Mn", "1d", 0.5, 0.5, 0.5], ["Au", "2g", 0, 0, 0.3454], ["Au", "2h", 0.5, 0.5, 0.1813]], "relaxed_in": "r²SCAN", "starting_structure": "a calculated one from the Open Quantum Materials Database"}, "values": {"sites": {"Y": {"Vzz_1e21_V_per_m2": -1.2, "asymmetry": 0.0}, "Mn": {"Vzz_1e21_V_per_m2": -1.12, "asymmetry": 0.0, "isotope": "55Mn", "quadrupole_coupling_size_MHz": 8.91, "highest_NQR_line_MHz": 2.67}, "Au1": {"Vzz_1e21_V_per_m2": -7.53, "asymmetry": 0.0, "Vzz_axis": "along c (along its bonds to Au and Y)", "isotope": "197Au", "quadrupole_coupling_size_MHz": 99.5, "highest_NQR_line_MHz": 49.8}, "Au2": {"Vzz_1e21_V_per_m2": -11.1, "asymmetry": 0.0, "Vzz_axis": "along c (towards a neighbouring Mn)", "isotope": "197Au", "quadrupole_coupling_size_MHz": 147, "highest_NQR_line_MHz": 73.4}}}, "ground_state": {"method": "r²SCAN", "program": "dft", "energy_above_hull_meV_per_atom": 55, "magnetic_order": "antiferromagnetic"}, "notes_on_the_results": {"notes": ["By Löwdin's projections in the DFT code, Au1's d orbitals hold 9.74 electrons, and dxy + dx²−y² − (dxz + dyz)/2 − dz² is +0.03, with z along the axis of Vzz; Au2's d orbitals hold 9.65 electrons, and dxy + dx²−y² − (dxz + dyz)/2 − dz² is +0.01, with z along the axis of Vzz. These counts move charge from anions to cations, so they compare only between sites with like neighbours, and to about 0.03 electron. A positive imbalance makes Vzz more positive, but uneven p orbitals, which aren't counted, often outweigh it.", "The gradient at Au1 and Au2 is less sure than the known error says. Those of linear gold(I) were 11 to 38% too small, and those of square-planar gold(III) up to 1.9 mm/s off, most of all where the measured one is near zero.", "At Y and Mn, a coarser mesh of k-points may change the gradient by up to a quarter, or by 0.04 × 10²¹ V/m² where it is small.", "The gradients are those of the magnetic state, whose order, uneven filling of the orbitals or slight distortion can give a site a gradient or an asymmetry that the structure's symmetry forbids. Where it makes a site's atoms differ, the largest is given. Vzz runs from −7.53 to −6.75 at Au1, from −11.1 to −10.6 at Au2 and from −1.20 to −0.81 at Y. An NQR line leaves out the hyperfine field of that order, which would split it.", "The remaining notes are on the crystal's structure and ground state.", "In its magnetic order, a distortion shifts atoms by up to 0.01 Å, which is averaged out in the structure that is given."]}, "run_times": {"this_property": ["r²SCAN single point with electric field gradients (24 atoms, 450 k-points, spin-polarised): 4.9 min on 16 vCPUs (Intel Xeon).", "r²SCAN single point with electric field gradients on a coarser k-mesh as a check (24 atoms, 196 k-points, spin-polarised): 2.6 min on 16 vCPUs (Intel Xeon).", "r²SCAN single point (24 atoms, 196 k-points, spin-polarised): 73 s on 16 vCPUs (AMD EPYC).", "Together these used 2.3 vCPU-hours."]}}